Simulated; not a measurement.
{"formula": "SrPd2P2", "space_group": "P4/mmm", "property": "optical response and colour of a metal", "method": {"name": "r²SCAN", "program": "dft", "known_error": "In our tests on 21 metals, its reflectance near 633 nm missed the measured one by 4 percentage points in the median, but by 19 to 28 in copper, TiN and AuAl₂, and in an earlier test by 38 in VN."}, "notes": ["The spectrum is that of independent particles, without local fields or spin–orbit coupling. The free electrons' damping isn't calculated, but taken as 0.1 eV. The transitions between bands are smeared by 0.1 eV, and their lifetimes, which would smooth peaks and dips, are left out.", "A reflectance is a flat surface's at normal incidence, and the colour is that of its mirror reflection in daylight. They and ε are means over polarisations. The film is free-standing and has that mean ε, and the sunlight is AM1.5G. The sphere is far smaller than the wavelength, and a value for a range is a mean over photon energy.", "The lowest plasmon is taken as the first energy at which ε₁ rises through zero with an ε₂ under 2, or under 5 if that zero is sharp. The strongest peak of energy loss can lie far higher. Over 8 eV ε₁ often grazes zero, so the plasmon can be many eV wide, and another zero could have counted. Its energy hasn't been tested against measurement."], "caution": "The crystal's structure or ground state is in some doubt; see the notes after the results.", "structure": {"cell": {"a": 4.202, "c": 5.063}, "sites": [["Sr", "1a", 0, 0, 0], ["Pd", "2e", 0, 0.5, 0.5], ["P", "2h", 0.5, 0.5, 0.227]], "relaxed_in": "r²SCAN", "starting_structure": "a calculated one from the Alexandria database"}, "values": {"unscreened_plasma_energy_of_free_electrons_eV": 4.45, "least_unscreened_plasma_energy_over_polarisations_eV": 4.32, "polarisation_of_plasmon_and_onset": "none, as they are those of the mean ε", "lowest_plasmon_eV": 15.03, "interband_onset_eV": null, "reflectance_percent": {"450 nm": 34, "550 nm": 42, "633 nm": 42, "650 nm": 44}, "permittivity_at_633_nm": {"ε1": 0.48, "ε2": 10}, "interband_ε2": {"0.5 eV": 39, "0.75 eV": 50, "1 eV": 19, "1.25 eV": 12, "1.5 eV": 11, "2 eV": 10, "3 eV": 6.6, "5 eV": 6.9}, "colour_CIELAB": {"L*": 71, "a*": -5, "b*": 7, "C*": 9}, "sunlight_absorbed_by_an_opaque_piece_percent": 47, "daylight_through_a_10_nm_film_percent": 38, "width_of_hyperbolic_range_eV": 0.0, "absorption_of_a_small_sphere_in_water_um2_per_um3": {"400 to 700 nm": 24, "700 to 1350 nm": 9.8}, "mean_interband_ε2_from_800_to_2500_nm": 25}, "ground_state": {"method": "r²SCAN", "program": "dft", "energy_above_hull_meV_per_atom": 27, "magnetic_order": "none"}, "notes_on_the_results": {"notes": ["The free electrons' plasma energy is 4.45 eV (4.3 across c and 4.7 along c). The mean ε₁ first rises through zero at 1.92 eV, but with an ε₂ of 10 that is too damped to count as a plasmon. The lowest zero that is sharp, or has little loss, is the plasmon at 15.03 eV.", "Up to 8 eV, the mean ε₂ of the transitions between bands has local peaks of 48 at 0.7 eV and 8.5 at 4.6 eV. It is already over 1 at 0.3 eV, the lowest energy that is looked at, so no onset is given. A clear window, in which it stays under 1 just above the plasmon, is looked for only where the plasmon lies under 5 eV.", "At 633 nm, by axis, ε is −0.90 + 8.0i across c and 3.3 + 14i along c. Depending on the polarisation, it reflects 41% across c and 45% along c, a contrast of 4 points.", "The absorption of a small sphere of it in water has no strong, clear peak between 0.5 and 5 eV, but rises to 49 μm² per μm³ by 5 eV. The sphere's plasmon needs ε₁ near −3.5 and a small ε₂.", "From 5.66 eV to 8 eV, the highest that is looked at, ε₁ is negative for one polarisation and positive for another, and that is the widest of several such stretches. But to count as hyperbolic it has to be larger in size than ε₂ in both, and no such range is 0.05 eV wide. Within that stretch it comes nearest at 6.20 eV, where ε is 1.9 + 5.5i across c and −2.2 + 6.8i along c.", "The remaining notes are on the crystal's structure and ground state.", "Another structure of this formula, a measured one (COD 1538576) in space group I4/mmm, lies 21 meV per atom below the crystal."]}, "run_times": {"this_property": ["r²SCAN single point with independent-particle optics (5 atoms, 600 k-points, 150-point k-mesh for the optics, 72 bands, k·p interpolation between the k-points): 32 s on 4 vCPUs (AMD EPYC)."]}}